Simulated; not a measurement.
{"formula": "Ag7PSe6", "space_group": "P2_13", "property": "Bader charges", "method": {"name": "r²SCAN, with Bader's analysis of the density", "program": "our DFT code", "known_error": "In our tests on over 100 crystals, our DFT code's and VASP's mean charges of an element differed by 0.01 e in the median, and by about 0.3 e at most, in perchlorates, where our DFT code's match a calculation with all the electrons."}, "notes": ["Sites are numbered by element in the order of the structure's list, and are given only where an element's atoms differ by 0.05 e or more.", "A Bader charge is not an oxidation state: in a salt it's usually smaller, and in an alloy it also counts how the atoms share the space.", "Our own script averages the atoms' charges, and gives any maximum of the density on a bond between two like atoms of a non-metal or metalloid to those atoms.", "The remaining notes are on the crystal's structure and ground state.", "r²SCAN puts Cu's and Ag's filled d levels too high, so such a compound's gap is typically 0.6 to 1.1 eV too narrow, and can close."], "values": {"mean_charges_e": {"Ag": 0.31, "P": 0.53, "Se": -0.45}, "charges_of_unlike_sites_e": {"Se1": -0.54, "Se2": -0.59, "Se3": -0.4, "Se4": -0.39}, "mean_basin_volumes_Å3": {"Ag": 20.8, "P": 14.7, "Se": 26.3}}, "structure": {"cell": {"a": 10.831}, "sites": [["Ag", "4a", 0.3432, 0.3432, 0.3432], ["Ag", "12b", 0.0166, 0.2797, 0.0111], ["Ag", "12b", 0.0707, 0.8916, 0.7261], ["P", "4a", 0.747, 0.747, 0.747], ["Se", "4a", 0.2096, 0.2096, 0.2096], ["Se", "4a", 0.4782, 0.4782, 0.4782], ["Se", "4a", 0.867, 0.867, 0.867], ["Se", "12b", 0.1306, 0.1206, 0.8585]], "relaxed_in": "r²SCAN", "starting_structure": "a measured one from the Crystallography Open Database"}, "ground_state": {"method": "r²SCAN", "program": "our DFT code", "energy_above_hull_meV_per_atom": 0, "magnetic_order": "none"}, "run_times": {"this_property": ["Our DFT code, r²SCAN single point with Bader charges (56 atoms, 32 k-points): 91 s on 16 vCPUs (Intel Xeon)."]}}